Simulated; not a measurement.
{"material": "amorphous Zr₆₉Ba₁₆Nb₁₅ oxide", "family": "optical oxide films and glasses", "design": {"base": "Zr", "second": "Nb", "second_percent": 15, "third": "Ba", "third_percent": 16, "fourth": null, "fourth_percent": 0}, "nominal_atomic_percent": {"Ba": 5.49, "Nb": 5.15, "O": 65.69, "Zr": 23.67}, "method": "The learned potential PET-MAD-S 1.6 cooled 6 melts of about 100 atoms (starting temperature 3700 to 4300 K) at 81 to 95 K/ps, with its pressure corrected to DFT's, to 45% of their starting temperature, and then to 300 K in a few ps. r²SCAN+rVV10 then relaxed each glass's atoms and volume at 0 K. Springs kept the hot anions from pairing. So fast a quench leaves more disorder than a real glass has, and the composition may really crystallise or unmix. VASP then calculated the cells in r²SCAN+rVV10 at one k-point, without spin. A cell counts as relaxed if no force is over 0.15 eV/Å. A learned potential proposes how the ions follow a strain or a field, and directions in which it slides are pinned. That can leave one cell's modulus a fifth too high. The moduli are Voigt's averages, an upper bound. Neighbours are counted within 1.32 times the cation's usual distance to its three nearest anions, and their means are over the cations. The mean bond length averages each kind of bond's median. The formation energy is from the elements' crystals and molecules, whose runs had their own cutoff and k-meshes, with no correction. The electrons' responses are plain r²SCAN's. The spectrum is of independent electrons on a finer mesh, with the empty bands raised by HSE06's shift. Tauc's line is fitted where α is 30,000 to 200,000 per cm, and no gap is given where it ends well below the cells' lowest transitions. The index is at 633 nm, from ε∞ in a finite field, with that spectrum's dispersion.", "check_against_measurements": {"summary": "Against measurements on dense films and bulk glasses of oxides and oxynitrides, this method's mean error, and its root-mean-square error in a change, were: density 1% low and 5% (45 cases); Young's modulus 18% low and 21% (29 cases); index 1% high and 3% (34 cases); dielectric constant κ 3% low and 37% (76 cases); Tauc gap 13% low and 23% (31 cases, and 1 with no value). Over amorphous materials of all sorts, they were 1% high and 2% for 50 bond lengths, and 1% high and 13% for 53 coordination numbers. No formation energy or thermal conductivity was compared.", "properties": {"density": {"bar": "met", "least_change_taken_as_resolved": "12%"}, "Young's modulus": {"bar": "missed, with an error in a change of 21% (23% among films), against a bar of 11% and 64% for predicting no change", "least_change_taken_as_resolved": "26%"}, "refractive index": {"bar": "missed, with an error in a change of 4.1% among films, against a bar of 3.5% and 19% for predicting no change", "least_change_taken_as_resolved": "7%"}, "dielectric constant κ": {"bar": "missed, with an error in a change of 37% (45% among films), against a bar of 15% and 90% for predicting no change", "least_change_taken_as_resolved": "57%"}, "Tauc gap": {"bar": "missed, with an error in a change of 23%, against a bar of 9% and 39% for predicting no change", "least_change_taken_as_resolved": "26%"}, "mean bond length": {"bar": "missed, with an error in a change of 2.7% among films, against a bar of 2% and 22% for predicting no change", "least_change_taken_as_resolved": "4%"}, "mean coordination number": {"bar": "missed, with an error in a change of 13% (15% among films), against a bar of 10% and 69% for predicting no change", "least_change_taken_as_resolved": "17%"}}}, "known_limit": "In the comparison with measurements, five of nine films with much La or Zr had a calculated κ of 1.6 to 1.8 times the measured one, though two of LaLuO₃ had a third too little. So a rise in κ that comes from adding either may not be real.", "density_g_per_cm3": {"mean": 5.337, "standard_error": 0.065, "cells": 6}, "youngs_modulus_gpa": {"mean": 104.658, "standard_error": 6.618, "cells": 6}, "refractive_index": {"mean": 2.117, "standard_error": 0.008, "cells": 4}, "static_dielectric_constant": {"mean": 22.072, "standard_error": 0.732, "cells": 4}, "tauc_gap_ev": {"mean": 4.609, "standard_error": 0.056, "cells": 4}, "mean_coordination": {"mean": 6.59, "standard_error": 0.077, "cells": 6}, "mean_bond_length_angstrom": {"mean": 2.252, "standard_error": 0.009, "cells": 6}, "formation_energy_ev_per_atom": {"mean": -3.499, "standard_error": 0.014, "cells": 6}, "reuss_lower_bound_on_youngs_modulus_gpa": 90.333, "neighbours": {"Ba": {"O": {"number": 8.636, "median_distance_angstrom": 2.821}}, "Nb": {"O": {"number": 5.633, "median_distance_angstrom": 1.969}}, "O": {"Ba": {"number": 0.727, "median_distance_angstrom": 2.821}, "Nb": {"number": 0.431, "median_distance_angstrom": 1.969}, "Zr": {"number": 2.288, "median_distance_angstrom": 2.124}}, "Zr": {"O": {"number": 6.317, "median_distance_angstrom": 2.124}}}, "spectrum": {"note": "Near and below the gap it includes the defect states that so fast a quench leaves.", "photon_energy_ev": [3.6, 4.1, 4.6, 5.1, 5.6, 6.1, 6.6, 7.1, 7.6], "epsilon_2": [0.0, 0.001, 0.038, 0.352, 1.246, 2.427, 3.778, 4.828, 5.35]}, "notes_on_the_results": {"remarks": ["HSE06's highest filled and lowest empty levels at Γ, which may be a defect's, lie 4.44, 4.55, 4.09, 4.64 eV apart in the cells. It puts the six levels on each side of the gap 1.09 eV further apart, on average, than r²SCAN does.", "Tauc's line is fitted to the cells' mean r²SCAN spectrum of independent electrons, raised by that much, where α is 30,000 to 200,000 cm⁻¹. α first reaches 10,000 cm⁻¹ at 4.80 eV and 100,000 cm⁻¹ at 5.50 eV.", "The cells' own indices are 2.134, 2.107, 2.125, 2.100, and those cells' mean density is 5.343 g/cm³."]}, "run_times": ["melt and quench on the learned potential PET-MAD-S 1.6 (with VASP's single points, to correct its pressure), 6 runs (98 to 103 atoms): 6,370 to 7,960 s each on 4 vCPUs (AMD EPYC).", "r²SCAN+rVV10 relaxation in VASP, 6 runs (98 to 103 atoms): 402 to 1,236 s each on 16 vCPUs (AMD EPYC, Intel Xeon).", "r²SCAN response to a field in VASP, 4 runs (98 to 103 atoms): 1,651 to 3,218 s each on 16 vCPUs (AMD EPYC, Intel Xeon).", "r²SCAN+rVV10 force constants in VASP, 4 runs (98 to 103 atoms): 615 to 992 s each on 16 vCPUs (AMD EPYC, Intel Xeon).", "r²SCAN+rVV10 elastic constants in VASP, 6 runs (98 to 103 atoms): 1,011 to 2,047 s each on 16 vCPUs (AMD EPYC, Intel Xeon).", "HSE06 levels in VASP, 4 runs (98 to 103 atoms): 316 to 839 s each on 16 vCPUs (AMD EPYC, Intel Xeon).", "r²SCAN optical spectrum in VASP, 4 runs (98 to 103 atoms): 1,196 to 1,811 s each on 16 vCPUs (AMD EPYC, Intel Xeon)."]}